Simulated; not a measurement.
{"material": "amorphous SiO₂/largely crystalline HfO₂ with an oxide layer of 50% Ga and 50% Gd", "family": "dipole layers between amorphous silica and largely crystalline hafnia", "design": {"dopant": "Ga", "codopant": "Gd", "share": 50}, "added_cations_1e14_per_cm2": {"Ga": 3.63, "Gd": 3.63}, "method": "Learned potentials made this structure. NEP89 quenched the two films, and PET-MAD relaxed them, and then, with every mass set to 25 u, melted the middle of the stack at 5000 K, held it at 3200 K for 4.5 ps, cooled it to 1400 K in 9 ps and then to 100 K, and relaxed it. r²SCAN in VASP at 420 eV (PAW, Γ point, dipole correction) then relaxed it for up to 12 steps, towards 0.12 eV/Å. Atoms tagged 0 stayed where the potentials put them, and those tagged 2 moved as one body. A threshold shift is the vacuum step of a blank, which is the same stack with a layer of HfO₂, less this stack's. The learned potential is poor for open 4f shells, so it melted Y in place of Gd, and only the DFT relaxation tells the two apart. There Gd is trivalent, with its 4f electrons held in the core, so their levels are left out of the gap. Our DFT code has no PAW file of Eu, Gd or Yb with 4f in the core, so VASP calculated these cells. The undoped ones are our DFT code's.", "check_against_measurements": "This method missed its check: for six elements, differences between mean shifts were 0.32 V off, where 0.25 was allowed and predicting no change gives 0.44. That supports a large change's direction, and not its size. The other quantities are unchecked. No measured shift was compared for Ga. Measured with Gd alone, in other stacks: about −0.35 V from a cap of unknown dose, though +0.11 V without the gate's silicon overlayer (Caraveo-Frescas et al., Applied Physics Letters, 2012).", "limits": "There is no silicon channel, gate metal or fixed charge, and the layer was put at the interface by hand. The potentials have no explicit long-range electrostatics. PET-MAD's energies favour large dipoles more than r²SCAN's do, so it probably exaggerates differences between layers. The slab's free faces can set its gap. The melt's height is fixed by an assumed volume for each oxide, which the added thickness mostly repeats.", "note": "This is one small glass. Its step scatters from glass to glass by 0.6 to 1.2 V, depending on the layer, so only the mean of many is a prediction. A state's shares are of its weight inside VASP's PAW spheres, and another division would give other shares.", "zero_of_the_shifts": "The blank only adds HfO₂ to HfO₂, which should shift nothing, yet its vacuum step lies 0.26 ± 0.05 V from that of the stack with no layer, for an unknown cause. So the zero of these shifts is unsure by about that much, and those from the blank were mostly more negative than the measured ones. This layer's mean shift is negative from the blank and positive from the stack with no layer, so the calculation doesn't show which way it moves a threshold.", "threshold_shift_of_all_cells_V": {"mean": -0.247, "standard_error": 0.072, "cells": 127, "mean_from_the_stack_with_no_layer": 0.017}, "r2SCAN": {"vacuum_step_hafnia_less_silica_eV": -1.498, "slab_gap_eV": 3.62, "highest_filled_state_shares": {"Si": 0.01, "O": 0.97, "Hf": 0.0, "Gd": 0.01, "Ga": 0.01}, "lowest_empty_state_shares": {"Si": 0.0, "O": 0.14, "Hf": 0.86, "Gd": 0.0, "Ga": 0.0}, "threshold_shift_V": -0.28, "largest_force_left_eV_per_angstrom": 0.223, "dopants": {"Ga": {"effective_coordination_number": 3.82, "oxygen_bond_angstrom": 1.839, "share_of_its_oxygens_on_Si": 0.43, "share_of_its_oxygens_on_Hf": 0.36}, "Gd": {"effective_coordination_number": 5.34, "oxygen_bond_angstrom": 2.299, "share_of_its_oxygens_on_Si": 0.3, "share_of_its_oxygens_on_Hf": 0.55}}, "Si_O_Si_bridges": 42, "oxygens_on_one_Si": 12, "O_O_bonds": 0}, "structure_from_the_learned_potentials": {"cell_angstrom": [10.5, 10.5, 29.0], "elements": "Si O O Si O O O O O O O O O O Si O O O O Si O Si O Si O O O Si O O Si O Si Si O O O O O Si O O Si Si Si Si Si O O O O O O Si Si O O O Si Si Si Si O O O O O O Si Si O O O O O Hf O O Hf Hf O O O Hf Hf O Hf O Hf O O Hf O O O O O O O O O O Hf Hf O Hf O Hf Hf Hf O O Hf O O O O O O O O Hf O O O O O O Hf O O Hf O Hf Hf O Hf O Hf Hf Hf O O O O O Gd O O Ga Gd O O Ga O Gd O O O Gd Ga O O Ga", "tags": "01100000110010110111111101010010011001101110101111100110110000110000011012222112121222122211122222122121112111112111221112112121122211112221212211111111111111111111", "positions_angstrom": [[5.218, 5.362, 8.074], [1.407, 5.355, 12.307], [8.6, 3.638, 9.441], [4.324, 3.213, 6.185], [1.137, 1.319, 6.001], [6.629, 0.207, 6.203], [0.399, 10.289, 8.155], [4.559, 6.758, 7.515], [1.912, 3.694, 10.362], [7.642, 2.202, 16.736], [2.836, 3.386, 5.543], [2.194, 7.564, 6.731], [1.128, 8.43, 9.849], [7.838, 1.337, 8.321], [1.642, 2.426, 9.384], [8.054, 6.215, 9.711], [4.456, 1.588, 6.314], [9.353, 9.18, 10.212], [5.709, 7.576, 10.645], [8.914, 1.299, 16.418], [5.564, 5.275, 9.639], [4.539, 0.939, 9.682], [2.973, 1.471, 9.557], [6.809, 1.856, 11.508], [0.028, 6.51, 5.583], [1.319, 2.026, 13.439], [10.154, 7.907, 7.736], [2.632, 7.95, 9.95], [5.563, 3.87, 5.309], [4.366, 4.037, 7.608], [1.227, 0.425, 13.423], [4.326, 9.26, 6.362], [7.028, 4.199, 6.011], [9.151, 5.139, 9.189], [10.189, 7.663, 12.383], [3.38, 8.829, 8.727], [7.637, 2.713, 6.219], [4.417, 10.321, 10.812], [5.624, 1.975, 10.35], [1.472, 2.885, 6.28], [2.58, 6.287, 10.048], [6.392, 0.713, 12.587], [6.656, 9.736, 13.133], [0.607, 7.782, 6.413], [1.451, 5.208, 10.686], [0.201, 0.11, 6.534], [9.575, 9.064, 11.885], [6.686, 5.796, 12.029], [1.05, 5.659, 14.976], [7.105, 3.16, 12.337], [4.952, 6.825, 14.445], [1.792, 2.91, 7.871], [9.182, 0.542, 6.222], [6.612, 6.293, 10.454], [8.873, 2.034, 9.475], [9.522, 5.233, 7.632], [8.22, 1.408, 10.806], [0.048, 1.938, 9.554], [10.381, 8.952, 8.968], [7.81, 1.194, 6.719], [5.103, 0.162, 6.755], [3.623, 8.076, 7.302], [0.002, 5.463, 10.027], [0.062, 10.251, 12.454], [5.194, 0.178, 8.363], [0.514, 9.245, 5.698], [6.644, 5.122, 7.306], [0.252, 3.848, 5.806], [9.777, 5.136, 6.045], [3.84, 9.62, 12.088], [5.119, 9.045, 12.948], [8.309, 4.967, 5.323], [2.031, 2.451, 18.864], [5.336, 8.402, 21.866], [5.337, 5.682, 21.682], [1.839, 6.937, 23.264], [1.838, 5.683, 21.682], [7.226, 1.536, 19.489], [8.714, 5.706, 19.468], [5.334, 1.682, 23.255], [7.066, 9.637, 20.023], [3.584, 0.388, 23.62], [1.504, 7.462, 18.613], [7.085, 9.519, 22.152], [0.086, 4.274, 22.169], [1.833, 3.157, 21.873], [3.308, 8.503, 18.368], [7.082, 2.829, 23.689], [8.832, 1.682, 23.258], [8.835, 3.16, 21.877], [10.184, 1.734, 19.453], [3.556, 3.494, 17.737], [3.483, 10.043, 19.967], [7.085, 8.083, 23.686], [1.829, 0.433, 21.668], [8.84, 5.688, 21.688], [8.832, 0.435, 21.669], [1.838, 8.404, 21.865], [9.77, 6.362, 17.801], [0.083, 2.828, 23.691], [5.334, 0.431, 21.668], [9.08, 5.31, 13.882], [3.585, 4.272, 22.162], [1.551, 0.624, 19.594], [0.154, 4.678, 20.007], [5.36, 6.035, 19.4], [3.587, 8.085, 23.684], [2.04, 5.853, 19.649], [6.851, 3.124, 18.354], [0.232, 3.362, 18.367], [5.479, 4.547, 17.945], [3.609, 4.55, 19.806], [5.336, 6.935, 23.264], [4.78, 7.136, 17.81], [6.785, 4.69, 14.959], [2.732, 8.0, 16.426], [7.082, 0.387, 23.625], [3.589, 5.64, 23.637], [4.934, 2.072, 18.442], [0.049, 9.748, 20.041], [7.391, 7.628, 16.342], [3.586, 9.52, 22.148], [7.113, 4.39, 20.032], [3.709, 4.51, 16.009], [7.086, 5.64, 23.642], [3.628, 7.157, 19.973], [8.836, 8.406, 21.874], [2.632, 2.33, 16.225], [8.763, 0.176, 19.57], [5.336, 3.156, 21.87], [0.094, 5.641, 23.645], [1.832, 1.682, 23.256], [10.019, 7.761, 15.55], [5.425, 0.317, 19.397], [1.069, 6.896, 16.618], [7.181, 6.873, 19.349], [0.087, 9.522, 22.15], [0.081, 0.387, 23.625], [8.838, 6.938, 23.27], [8.603, 9.125, 15.757], [7.085, 4.274, 22.167], [4.96, 9.74, 17.806], [3.583, 2.829, 23.686], [0.09, 8.084, 23.684], [8.034, 9.154, 12.493], [2.731, 10.373, 12.928], [8.47, 5.798, 16.03], [8.925, 0.513, 15.037], [4.079, 4.548, 13.304], [4.994, 5.03, 14.873], [4.546, 6.541, 12.349], [10.37, 2.023, 16.736], [8.82, 10.389, 17.447], [1.586, 0.866, 16.338], [6.804, 9.498, 14.731], [2.285, 3.786, 14.294], [1.703, 4.84, 17.811], [1.897, 10.294, 17.829], [3.148, 8.237, 11.492], [5.272, 8.252, 15.968], [0.112, 6.212, 13.382], [1.109, 10.349, 14.949], [8.734, 4.122, 18.063], [7.5, 4.635, 13.215]]}, "structure_after_r2SCAN": {"cell_angstrom": [10.5, 10.5, 29.0], "elements": "Si O O Si O O O O O O O O O O Si O O O O Si O Si O Si O O O Si O O Si O Si Si O O O O O Si O O Si Si Si Si Si O O O O O O Si Si O O O Si Si Si Si O O O O O O Si Si O O O O O Hf O O Hf Hf O O O Hf Hf O Hf O Hf O O Hf O O O O O O O O O O Hf Hf O Hf O Hf Hf Hf O O Hf O O O O O O O O Hf O O O O O O Hf O O Hf O Hf Hf O Hf O Hf Hf Hf O O O O O Gd O O Ga Gd O O Ga O Gd O O O Gd Ga O O Ga", "tags": "01100000110010110111111101010010011001101110101111100110110000110000011012222112121222122211122222122121112111112111221112112121122211112221212211111111111111111111", "positions_angstrom": [[5.218, 5.362, 8.074], [1.411, 5.453, 12.243], [8.578, 3.656, 9.435], [4.324, 3.213, 6.185], [1.137, 1.319, 6.001], [6.629, 0.207, 6.203], [0.399, 10.289, 8.155], [4.559, 6.758, 7.515], [1.894, 3.713, 10.342], [7.53, 2.287, 16.468], [2.836, 3.386, 5.543], [2.194, 7.564, 6.731], [1.105, 8.437, 9.867], [7.838, 1.337, 8.321], [1.618, 2.425, 9.381], [8.037, 6.255, 9.665], [4.456, 1.588, 6.314], [9.272, 9.187, 10.129], [5.661, 7.67, 10.504], [8.804, 1.388, 16.143], [5.55, 5.311, 9.647], [4.506, 0.946, 9.649], [2.932, 1.452, 9.55], [6.744, 1.939, 11.409], [0.028, 6.51, 5.583], [1.172, 2.064, 13.258], [10.154, 7.907, 7.736], [2.612, 7.967, 9.926], [5.563, 3.87, 5.309], [4.366, 4.037, 7.608], [1.111, 0.468, 13.248], [4.326, 9.26, 6.362], [7.028, 4.199, 6.011], [9.12, 5.155, 9.176], [10.036, 7.697, 12.279], [3.38, 8.829, 8.727], [7.637, 2.713, 6.219], [4.423, 10.328, 10.776], [5.571, 2.027, 10.253], [1.472, 2.885, 6.28], [2.574, 6.298, 10.004], [6.305, 0.85, 12.525], [6.559, 9.878, 13.069], [0.607, 7.782, 6.413], [1.429, 5.23, 10.632], [0.201, 0.11, 6.534], [9.449, 9.108, 11.792], [6.652, 5.951, 11.975], [0.916, 5.718, 14.877], [6.998, 3.302, 12.134], [4.764, 6.805, 14.218], [1.792, 2.91, 7.871], [9.182, 0.542, 6.222], [6.596, 6.403, 10.394], [8.856, 2.05, 9.468], [9.522, 5.233, 7.632], [8.179, 1.438, 10.796], [0.026, 1.949, 9.55], [10.381, 8.952, 8.968], [7.81, 1.194, 6.719], [5.103, 0.162, 6.755], [3.623, 8.076, 7.302], [-0.025, 5.487, 10.006], [-0.036, 10.285, 12.288], [5.194, 0.178, 8.363], [0.514, 9.245, 5.698], [6.644, 5.122, 7.306], [0.252, 3.848, 5.806], [9.777, 5.136, 6.045], [3.779, 9.657, 12.034], [5.035, 9.163, 12.96], [8.309, 4.967, 5.323], [1.875, 2.521, 18.623], [5.173, 8.481, 21.58], [5.174, 5.762, 21.396], [1.677, 7.017, 22.978], [1.676, 5.763, 21.396], [7.091, 1.617, 19.193], [8.572, 5.79, 19.232], [5.171, 1.761, 22.969], [6.916, 9.734, 19.752], [3.422, 0.468, 23.334], [1.389, 7.563, 18.4], [6.922, 9.599, 21.866], [-0.076, 4.354, 21.884], [1.671, 3.236, 21.587], [3.207, 8.568, 18.134], [6.92, 2.908, 23.404], [8.67, 1.761, 22.972], [8.673, 3.24, 21.591], [10.032, 1.806, 19.178], [3.419, 3.549, 17.537], [3.337, 10.11, 19.713], [6.922, 8.163, 23.4], [1.667, 0.513, 21.383], [8.677, 5.767, 21.402], [8.67, 0.514, 21.383], [1.675, 8.483, 21.58], [9.654, 6.508, 17.659], [-0.079, 2.908, 23.405], [5.172, 0.51, 21.382], [9.046, 5.299, 13.726], [3.423, 4.351, 21.876], [1.389, 0.694, 19.331], [-0.006, 4.74, 19.758], [5.222, 6.1, 19.135], [3.425, 8.165, 23.399], [1.888, 5.927, 19.387], [6.725, 3.208, 18.078], [0.086, 3.436, 18.125], [5.346, 4.616, 17.702], [3.45, 4.612, 19.558], [5.174, 7.015, 22.979], [4.689, 7.234, 17.578], [6.69, 4.745, 14.821], [2.617, 8.069, 16.214], [6.92, 0.467, 23.339], [3.426, 5.72, 23.351], [4.812, 2.157, 18.194], [-0.114, 9.834, 19.777], [7.284, 7.7, 16.045], [3.424, 9.6, 21.862], [6.978, 4.445, 19.764], [3.554, 4.61, 15.853], [6.924, 5.72, 23.356], [3.494, 7.2, 19.708], [8.674, 8.486, 21.588], [2.537, 2.382, 16.023], [8.611, 0.268, 19.303], [5.174, 3.235, 21.584], [-0.069, 5.72, 23.359], [1.67, 1.761, 22.971], [9.916, 7.852, 15.355], [5.283, 0.408, 19.138], [0.94, 7.014, 16.436], [7.03, 6.93, 19.108], [-0.075, 9.601, 21.864], [-0.082, 0.466, 23.339], [8.676, 7.018, 22.984], [8.498, 9.217, 15.553], [6.923, 4.354, 21.881], [4.814, 9.836, 17.572], [3.421, 2.909, 23.4], [-0.072, 8.164, 23.398], [7.925, 9.234, 12.445], [2.618, 10.449, 12.755], [8.398, 5.853, 15.852], [8.866, 0.575, 14.78], [4.027, 4.426, 13.153], [4.891, 5.028, 14.727], [4.39, 6.39, 12.126], [10.253, 2.126, 16.483], [8.706, 10.492, 17.2], [1.456, 0.941, 16.123], [6.696, 9.714, 14.669], [2.146, 3.824, 14.138], [1.537, 4.916, 17.591], [1.754, 10.351, 17.601], [3.114, 8.257, 11.46], [5.119, 8.336, 15.674], [0.04, 6.285, 13.278], [1.015, 10.366, 14.764], [8.609, 4.234, 17.793], [7.433, 4.708, 13.09]]}, "run_times": ["melt and quench of 2 cells with the learned potential PET-MAD, 64 runs (164 atoms): 2,057 to 6,006 s each on 4 vCPUs (AMD EPYC, Intel Xeon).", "r²SCAN relaxation in VASP, 128 runs (164 atoms): 803 to 10,857 s each on 16 vCPUs (AMD EPYC, Intel Xeon).", "HSE06 single point in VASP, 4 runs (164 atoms): 1,574 to 2,315 s each on 16 vCPUs (AMD EPYC, Intel Xeon)."]}